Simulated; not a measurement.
{"formula": "Cs2CdGe3Se8", "space_group": "P2_12_12_1", "property": "relaxed structure and ground state", "method": {"name": "PBEsol", "program": "VASP 6.6.1", "in_general": "The crystal is relaxed with density functional theory in VASP, a plane-wave PAW code, using PBEsol, a GGA functional, with spin. DFT starts from a learned potential's guess (PET-MAD or PET-OMat) where that lies near the starting structure, and from the starting structure too where the guess goes far. A few collinear magnetic orders are tried wherever a moment survives, and the relaxation keeps the starting symmetry unless such an order lowers it. All this is at 0 K, for perfectly ordered crystals, without zero-point energy, spin–orbit coupling, a Hubbard U or long-range dispersion forces. VASP gives the energies, forces and stresses, and our own optimiser moves the atoms and the cell, with the stress corrected for the finite cutoff."}, "values": {"volume_Å3_per_atom": 30.9, "density_g_per_cm3": 4.71, "formation_energy_eV_per_atom": -0.614, "band_gap_eV": 1.42, "least_direct_gap_eV": 1.45, "magnetic_order": "none"}, "structure": {"cell": {"a": 7.686, "b": 12.641, "c": 17.807}, "sites": [["Cs", "4a", 0.2264, 0.1953, 0.3464], ["Cs", "4a", 0.2439, 0.1192, 0.9493], ["Cd", "4a", 0.0173, 0.0006, 0.6529], ["Ge", "4a", 0.0167, 0.5293, 0.3452], ["Ge", "4a", 0.2352, 0.5537, 0.6763], ["Ge", "4a", 0.2413, 0.5603, 0.0175], ["Se", "4a", 0.0085, 0.9145, 0.2638], ["Se", "4a", -0.0021, 0.4039, 0.4484], ["Se", "4a", 0.0093, 0.1294, 0.7697], ["Se", "4a", 0.0159, 0.1253, 0.5335], ["Se", "4a", 0.2136, 0.3699, 0.6413], ["Se", "4a", 0.2278, 0.1386, 0.1509], ["Se", "4a", 0.2311, 0.3759, 0.0512], ["Se", "4a", 0.2385, 0.3637, 0.8401]], "relaxed_in": "PBEsol", "starting_structure": "a measured one from the Crystallography Open Database", "before_relaxation": {"space_group": "P2_12_12_1", "cell": {"a": 7.705, "b": 12.682, "c": 17.821}, "sites": [["Cs", "4a", 0.2319, 0.1877, 0.3469], ["Cs", "4a", 0.2455, 0.1227, 0.9483], ["Cd", "4a", 0.0206, 0.0009, 0.6529], ["Ge", "4a", 0.0205, 0.527, 0.3455], ["Ge", "4a", 0.2355, 0.5508, 0.6759], ["Ge", "4a", 0.2397, 0.5618, 0.0166], ["Se", "4a", 0.002, 0.9136, 0.2626], ["Se", "4a", 0.0029, 0.4026, 0.4477], ["Se", "4a", 0.0079, 0.1244, 0.7716], ["Se", "4a", 0.0149, 0.1254, 0.5337], ["Se", "4a", 0.2187, 0.3691, 0.6398], ["Se", "4a", 0.2219, 0.1349, 0.1502], ["Se", "4a", 0.2316, 0.3803, 0.0514], ["Se", "4a", 0.2381, 0.3667, 0.8421]]}}, "measured": ["Measured at an unlisted temperature: a = 7.705 Å, b = 12.682 Å and c = 17.821 Å (Morris et al., Chemistry of Materials, 2013; COD 4001810). The relaxed volume is 0.7% smaller. In the measured cell, the relaxed fractional coordinates put every atom within 0.11 Å of its measured place."], "notes_on_the_results": {"notes": ["Relaxed Cs₂CdGe₃Se₈: space group P2_12_12_1, 56 atoms in the primitive cell, 30.90 Å³ per atom, 4.71 g/cm³", "Neighbours: Cs1 has 10 Se at 3.56 to 4.39 Å, 4 Ge at 4.35 to 4.52 Å and 1 Cs at 4.38 Å [1 more Se at 4.78 Å]. Cs2 has 9 Se at 3.60 to 3.94 Å. Cd has 4 Se at 2.62 to 2.65 Å [CdSe₄ tetrahedron, angles 97 to 116°]. Ge1, Ge2 and Ge3 have 4 Se at 2.32 to 2.43 Å [GeSe₄ tetrahedron, angles 97 to 117°]. Se1 and Se7 have 2 Ge at 2.39 to 2.43 Å (83 to 101° apart) and 3 Cs at 3.72 to 4.19 Å. Se2 has 2 Ge at 2.39 and 2.43 Å (102° apart) and 3 Cs (1 at 3.65, 1 at 3.77 and 1 at 4.39 Å). Se3 and Se6 have 1 Ge at 2.32 to 2.33 Å, 1 Cd at 2.63 to 2.64 Å (Ge–Se–Cd 95 to 102°) and 2 Cs at 3.56 to 3.73 Å. Se4 has 1 Ge at 2.32 Å, 1 Cd at 2.65 Å (Ge–Se–Cd 96°) and 3 Cs (1 at 3.81, 1 at 3.83 and 1 at 3.90 Å). Se5 has 2 Ge at 2.40 and 2.41 Å (83° apart) and 2 Cs at 3.84 and 4.03 Å. Se8 has 1 Ge at 2.32 Å, 1 Cd at 2.62 Å (Ge–Se–Cd 103°) and 1 Cs at 3.65 Å. The shortest Ge–Ge distance is 3.18 Å and Cd–Ge 3.67 Å.", "Formation energy: −0.614 eV per atom, from bcc Cs (space group Im-3m), hcp Cd (space group P6_3/mmc), Ge (space group Fd-3m) and trigonal Se (space group P3_121).", "Magnetism: no moments survive from a start with parallel spins.", "Band gap (PBEsol): 1.42 eV, indirect, from a point near k = (0, 0.33, 0) to Γ. At their nearest, the two edges' k-points lie 0.17 Å⁻¹ apart. The least direct gap is 1.45 eV, at Γ. Here k is in the reciprocal axes of the conventional cell."]}, "run_times": {"this_calculation": ["The learned potential PET-MAD, first guess at the structure, which DFT may not use (56 atoms): 22 s on 4 vCPUs (AMD EPYC).", "VASP, PBEsol single point, 2 runs (56 atoms): 10 min (4 k-points, spin-polarised, light settings) and 12 min (12 k-points) on 32 vCPUs (AMD EPYC).", "The learned potential PET-OMat, finite-difference Hessian to precondition DFT's relaxation (56 atoms): 22 s on 4 vCPUs (AMD EPYC).", "VASP, PBEsol relaxation (56 atoms, 4 k-points, 5 steps): 26 min on 32 vCPUs (AMD EPYC).", "VASP, PBEsol single point with band energies (56 atoms, 8 k-points, bands at 40 k-points): 49 min on 32 vCPUs (AMD EPYC).", "Together these used 52 vCPU-hours."]}}